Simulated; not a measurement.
{"formula": "Na6AuF12", "space_group": "P-1", "property": "orbital make-up of the electronic states", "method": {"name": "r²SCAN, with Löwdin's projections of the states", "program": "our DFT code", "known_error": "In our tests on 61 crystals, our DFT code and VASP agreed within 0.05 eV on a centre and 1 point on a share nine times in ten, but another choice of orbitals often changes a share by 10 to 60% of itself, and typically moves a centre by 0.1 eV, or by 0.3 for an early metal's d and 0.7 for a metal's p."}, "notes": ["Our DFT code projects the states on free atoms' orbitals, made orthogonal by Löwdin's method, and our own script averages over energy, so counts and shares are approximate.", "A shell's centre is the mean energy of the middle 80% of its filled states, over all its element's atoms, and its marks are the means around their 10% and 90% points. Its count includes its share of the bonds, so a formally empty shell has one too.", "What a shell has below the lowest energy that is counted, as in the 2s bands of N, O and F, is left out, so its count can be short.", "Energies are from the valence-band top, and states are counted down to −12 eV. A shell may have gaps between its marks, so its centre is a mean and needn't be a level. Weight in a distant band can pull a mark far out, and the centre too.", "The shares of the highest filled and the lowest empty state are means over any states that are degenerate with them. Those within 0.3 eV can differ, since a flatter band nearby can outweigh that state.", "The rest of the states lies in shells that aren't named, such as most elements' outer s, or in no orbital, as between the atoms. Most metals' empty p shells aren't projected on, so their neighbours' counts and shares take in part of that weight.", "These states are calculated without spin–orbit coupling, which would split Au 5d.", "The remaining notes are on the crystal's structure and ground state.", "Where the moments lie on non-metals, the gap in r²SCAN can be far narrower than a hybrid functional's.", "r²SCAN can choose the wrong magnetic order, or give one to a crystal that really has none."], "caution": "The crystal's structure or ground state is in some doubt; see the notes after the results.", "structure": {"cell": {"a": 6.22, "b": 6.241, "c": 6.983, "alpha": 73.37, "beta": 84.15, "gamma": 89.21}, "sites": [["Na", "2i", 0.1106, 0.3547, 0.3844], ["Na", "2i", 0.3476, 0.6341, 0.8452], ["Na", "2i", 0.4593, 0.7481, 0.3531], ["Au", "1a", 0, 0, 0], ["F", "2i", 0.0282, 0.281, 0.0558], ["F", "2i", 0.0654, 0.8721, 0.2717], ["F", "2i", 0.2325, 0.524, 0.5991], ["F", "2i", 0.2994, 0.0075, 0.9036], ["F", "2i", 0.3559, 0.5506, 0.1662], ["F", "2i", 0.4174, 0.1128, 0.4023]], "relaxed_in": "r²SCAN", "starting_structure": "a calculated one from the Alexandria database"}, "values": {"filled_shells": {"Au 5d": {"electrons_per_atom": 7.9, "centre_eV": -6.53, "lower_mark_eV": -8.2, "upper_mark_eV": -2.1}, "F 2p": {"electrons_per_atom": 5.6, "centre_eV": -2.24, "lower_mark_eV": -5.4, "upper_mark_eV": -0.3}}, "shares_within_0.3_eV_of_the_valence_band_top_percent": {"F 2p": 99, "the rest": 1}, "shares_within_0.3_eV_of_the_conduction_band_bottom_percent": {"F 2p": 64, "Au 5d": 33, "the rest": 3}, "shares_of_the_highest_filled_state_percent": {"F 2p": 99, "the rest": 1}, "shares_of_the_lowest_empty_state_percent": {"F 2p": 80, "Au 5d": 17, "the rest": 3}, "other_spins_edge_below_the_valence_band_top_eV": 0.04, "other_spins_edge_above_the_conduction_band_bottom_eV": 0.02, "top_and_bottom_have_opposite_spins": false}, "ground_state": {"method": "r²SCAN", "program": "our DFT code", "energy_above_hull_meV_per_atom": 49, "magnetic_order": "ferromagnetic", "kind_of_order_is_decided_in_this_method": false}, "notes_on_the_results": {"notes": ["The remaining notes are on the crystal's structure and ground state.", "The crystal's relaxation moved far from the starting structure.", "The crystal's relaxation began in space group R-3 with 19 atoms in the primitive cell, and didn't keep that symmetry."]}, "run_times": {"this_property": ["Our DFT code, r²SCAN single point with density of states (19 atoms, 80 k-points, 810-point k-mesh for the density of states, spin-polarised): 2.3 min on 16 vCPUs (Intel Xeon)."]}}